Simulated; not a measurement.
{"formula": "Hf3Si2", "space_group": "P4/mbm", "property": "dilute substitutional solute", "of": {"solute": "B", "on_the_site_of": "Si"}, "method": {"name": "r²SCAN supercell, relaxed in a fixed cell and corrected for its strain", "program": "dft", "known_error": "In pure non-magnetic metals, plain r²SCAN missed 22 measured heats of solution by 0.13 eV on average and up to 0.5, 32 changes of volume by 0.6 Å³ and up to 3.8, with transition metals' the worst, and 18 bindings with a vacancy by 0.07 eV and up to 0.2, and all three heats at saturation were 0.3 to 0.7 eV too high; no compound was checked."}, "notes": ["One atom of B took the place of one of Si in a supercell of 60 atoms that repeats every 9.9 Å, and the atoms were relaxed in the fixed cell.", "The values leave out spin–orbit coupling."], "values": {"replaces": "Si", "heat_of_solution_from_its_element_eV": -0.05, "chemical_potential_of_the_replaced_atom_for_that_heat_from_its_element_eV": -1.33, "heat_of_solution_at_saturation_eV": 1.3, "change_of_volume_Å3_per_solute_atom": -8.2}, "structure": {"cell": {"a": 7.001, "c": 3.658}, "sites": [["Hf", "2a", 0, 0, 0], ["Hf", "4h", 0.1732, 0.6732, 0.5], ["Si", "4g", 0.3764, 0.8764, 0]], "relaxed_in": "r²SCAN", "starting_structure": "a calculated one from the Materials Project"}, "ground_state": {"method": "r²SCAN", "program": "dft", "energy_above_hull_meV_per_atom": 0, "magnetic_order": "none"}, "notes_on_the_results": {"notes": ["Its heat of solution on Si is −0.05 eV, counted from α-rhombohedral B (space group R-3m), so dissolving it gives off heat. That is for the growth of the host that favours the solute most, with a chemical potential, counted from the element at 0 K, of −1.33 eV for Si, in equilibrium with solid Hf₂Si from the Materials Project. At saturation the heat on Si is 1.30 eV, with chemical potentials, counted from the elements at 0 K, of −1.35 eV for B and −1.33 eV for Si, in equilibrium with solid Hf₂Si from the Materials Project and solid HfB₂ from the Materials Project. The higher the heat at saturation, the less dissolves there. The other elements' sites weren't calculated, and may be cheaper.", "Relaxing moves the nearest atoms: 1 Si by 0.10 Å inwards; 8 Hf by 0.07 Å inwards on average. The B ends 0.03 Å off the site, and as nearest neighbours has 1 Si at 2.32 Å and 8 Hf at 2.62 to 2.75 Å. By the cell's stress and the host's bulk modulus, each atom of B would shrink the crystal by 8.2 Å³, or 46% of a mean atom's volume. For the fixed cell's strain, 0.02 eV has been taken off its energy there. This state has no moments, and no run started with one on the solute.", "No site between the atoms was calculated, and B usually prefers one in a metal. The cell was relaxed again after the B had been pushed 0.3 Å off its place, so that no symmetry could hold it. That gained no more than 0.02 eV. A lower form may still have been missed. Zero-point motion and the entropy of vibrations are left out."]}, "run_times": {"this_property": ["Choice of a supercell: 2 s on 16 vCPUs (AMD EPYC).", "r²SCAN single point (10 atoms, 768 k-points): 33 s on 4 vCPUs (AMD EPYC).", "r²SCAN single point, 2 runs (10 atoms, 768 k-points): 25 to 26 s each on 4 vCPUs (AMD EPYC).", "r²SCAN single point (60 atoms, 128 k-points): 2.9 min on 16 vCPUs (AMD EPYC).", "r²SCAN relaxation in a fixed cell, 3 runs (60 atoms, 3×3×3 k-mesh): from 71 s (4 steps) to 2.1 min (5 steps) on 16 vCPUs (AMD EPYC), summing to 4.7 min.", "Together these used 2.1 vCPU-hours.", "Its runs, timed or not, include those on the perfect crystal, but not any shared ones behind its elements' energies and its competing phases."]}}